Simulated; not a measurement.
{"formula": "Sr3Zn4Sn4", "space_group": "Immm", "property": "plasma frequency and Fermi velocity", "method": {"name": "r²SCAN", "program": "The DFT code and BoltzTraP2 26.3.1", "known_error": "In our tests on 28 metals, its plasma frequencies missed the measured ones by 13% in the median and were mostly too high, most of all in the magnets Fe and FeSn, at 1.7 and 2.6 times the measured."}, "notes": ["BoltzTraP2 interpolated the bands from 963 irreducible k-points. The sums over the Fermi surface are at 300 K, without spin–orbit coupling. The plasma frequency is Drude's, unscreened. All electrons are taken to have one mean free path λ, which isn't calculated. Correlations that make electrons heavier are left out."], "values": {"plasma_frequency_eV": 2.99, "rms_fermi_velocity_1e5_m_per_s": 6.11, "resistivity_times_mean_free_path_1e-16_ohm_m2": 35.5, "lowest_plasma_frequency_eV": 1.14, "highest_plasma_frequency_eV": 3.63, "resistivity_times_mean_free_path_along_best_axis_1e-16_ohm_m2": 24.3, "resistivity_times_mean_free_path_along_worst_axis_1e-16_ohm_m2": 235}, "structure": {"cell": {"a": 4.608, "b": 4.67, "c": 27.057}, "sites": [["Sr", "2a", 0, 0, 0], ["Sr", "4j", 0.5, 0, 0.1516], ["Zn", "4i", 0, 0, 0.2504], ["Zn", "4j", 0.5, 0, 0.4029], ["Sn", "4i", 0, 0, 0.4472], ["Sn", "4j", 0.5, 0, 0.3056]], "relaxed_in": "r²SCAN", "starting_structure": "a calculated one from the Alexandria database"}, "ground_state": {"method": "r²SCAN", "program": "dft", "energy_above_hull_meV_per_atom": 21, "magnetic_order": "none"}, "notes_on_the_results": {"notes": ["The plasma frequency is 3.63 eV along a, 3.52 along b and 1.14 along c, with a root mean square of 2.99. On their own k-mesh, these sums have 0.24 states per eV and atom at the Fermi level.", "The resistivity times λ is 24.3 × 10⁻¹⁶ Ω m² along a, 25.5 along b and 235 along c, with a harmonic mean of 35.5."]}, "run_times": {"this_property": ["r²SCAN single point with band energies, 7 runs (11 atoms, 144 k-points): from 9 s (bands at 57 k-points) to 53 s (bands at 963 k-points) on 16 vCPUs (AMD EPYC), summing to 3.4 min.", "BoltzTraP2, band interpolation and Boltzmann transport, 4 runs (11 atoms, 5 bands): from 4 s (57 irreducible k-points) to 7 s (963 irreducible k-points) on 4 vCPUs (AMD EPYC), summing to 19 s.", "Together these used 56 vCPU-minutes."]}}